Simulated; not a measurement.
{"formula": "BaPt2Ge2", "space_group": "C2/c", "property": "Bader charges", "method": {"name": "r²SCAN, with Bader's analysis of the density", "program": "our DFT code", "known_error": "In our tests on over 100 crystals, our DFT code's and VASP's mean charges of an element differed by 0.01 e in the median, and by about 0.3 e at most, in perchlorates, where our DFT code's match a calculation with all the electrons."}, "notes": ["A Bader charge is not an oxidation state: in a salt it's usually smaller, and in an alloy it also counts how the atoms share the space.", "Our own script averages the atoms' charges, and gives any maximum of the density on a bond between two like atoms of a non-metal or metalloid to those atoms.", "Electrons between the atoms, as in an electride, count as an atom's unless the density has a maximum there.", "The values leave out spin–orbit coupling."], "values": {"mean_charges_e": {"Ba": 1.37, "Pt": -1.03, "Ge": 0.34}, "mean_basin_volumes_Å3": {"Ba": 28.1, "Pt": 26.2, "Ge": 18.0}}, "structure": {"cell": {"a": 11.343, "b": 6.993, "c": 8.005, "beta": 132.87}, "sites": [["Ba", "4e", 0, 0.1206, 0.25], ["Pt", "8f", 0.1165, 0.3965, 0.7077], ["Ge", "8f", 0.179, 0.3466, 0.0733]], "relaxed_in": "r²SCAN", "starting_structure": "a calculated one from the Alexandria database"}, "ground_state": {"method": "r²SCAN", "program": "our DFT code", "energy_above_hull_meV_per_atom": 0, "magnetic_order": "none"}, "run_times": {"this_property": ["Our DFT code, r²SCAN single point with Bader charges (10 atoms, 360 k-points): 21 s on 16 vCPUs (AMD EPYC)."]}}